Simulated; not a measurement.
{"formula": "SnBr4", "space_group": "P2_1/c", "property": "orbital make-up of the electronic states", "method": {"name": "r²SCAN+rVV10, with Löwdin's projections of the states", "program": "our DFT code", "known_error": "In our tests on 61 crystals, our DFT code and VASP agreed within 0.05 eV on a centre and 1 point on a share nine times in ten, but another choice of orbitals often changes a share by 10 to 60% of itself, and typically moves a centre by 0.1 eV, or by 0.3 for an early metal's d and 0.7 for a metal's p."}, "notes": ["Our DFT code projects the states on free atoms' orbitals, made orthogonal by Löwdin's method, and our own script averages over energy, so counts and shares are approximate.", "A shell's centre is the mean energy of the middle 80% of its filled states, over all its element's atoms, and its marks are the means around their 10% and 90% points. Its count includes its share of the bonds, so a formally empty shell has one too.", "Energies are from the valence-band top, and states are counted down to −17 eV. A shell may have gaps between its marks, so its centre is a mean and needn't be a level. Weight in a distant band can pull a mark far out, and the centre too.", "The shares of the highest filled and the lowest empty state are means over any states that are degenerate with them. Those within 0.3 eV can differ, since a flatter band nearby can outweigh that state.", "The rest of the states lies in shells that aren't named, such as most elements' outer s, or in no orbital, as between the atoms.", "These states are calculated without spin–orbit coupling, which would split Br 4p and Sn 5p.", "The remaining notes are on the crystal's structure and ground state.", "In a crystal of molecules, the gap in r²SCAN+rVV10 was typically 35 to 45% narrower than by G₀W₀ in our tests.", "With spin–orbit coupling a gap in r²SCAN+rVV10 is usually too narrow, so it needn't be nearer the real one than the gap without."], "structure": {"cell": {"a": 10.202, "b": 6.887, "c": 10.314, "beta": 101.89}, "sites": [["Sn", "4e", 0.2528, 0.08, 0.1292], ["Br", "4e", 0.0632, 0.5879, 0.6932], ["Br", "4e", 0.187, 0.0842, 0.5676], ["Br", "4e", 0.3126, 0.5907, 0.4409], ["Br", "4e", 0.4445, 0.0767, 0.3178]], "relaxed_in": "r²SCAN+rVV10", "starting_structure": "a measured one from the Crystallography Open Database"}, "values": {"filled_shells": {"Sn 5s": {"electrons_per_atom": 1.2, "centre_eV": -7.53, "lower_mark_eV": -14.3, "upper_mark_eV": -6.1}, "Sn 5p": {"electrons_per_atom": 1.8, "centre_eV": null, "lower_mark_eV": null, "upper_mark_eV": -2.1}, "Br 4p": {"electrons_per_atom": 5.3, "centre_eV": -1.21, "lower_mark_eV": -3.3, "upper_mark_eV": -0.2}}, "shares_within_0.3_eV_of_the_valence_band_top_percent": {"Br 4p": 99, "the rest": 1}, "shares_within_0.3_eV_of_the_conduction_band_bottom_percent": {"Br 4p": 55, "Sn 5s": 40, "the rest": 5}, "shares_of_the_highest_filled_state_percent": {"Br 4p": 99, "Sn 5p": 1, "the rest": 1}, "shares_of_the_lowest_empty_state_percent": {"Br 4p": 52, "Sn 5s": 41, "the rest": 7}}, "ground_state": {"method": "r²SCAN+rVV10", "program": "our DFT code", "energy_above_hull_meV_per_atom": 0, "magnetic_order": "none"}, "notes_on_the_results": {"notes": ["Part of Sn 5p lies far down, among the s bands, which pull its lower mark down to −13.6 eV, and can pull its centre too, which comes out at −5.28 eV, so neither is given as a value.", "The remaining notes are on the crystal's structure and ground state.", "Its volume ends 9% smaller than in the measured structure from which it began. The calculation leaves out thermal and zero-point expansion."]}, "run_times": {"this_property": ["Our DFT code, r²SCAN+rVV10 single point with density of states (20 atoms, 36 k-points, 288-point k-mesh for the density of states): 54 s on 16 vCPUs (AMD EPYC)."]}}